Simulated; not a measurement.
{"formula": "LiBaVCl6", "space_group": "P312", "property": "relaxed structure and formation energy", "method": {"name": "r²SCAN+U+rVV10 (U = 1 eV on V)", "program": "dft", "known_error": "On oxides and halides with a U in our tests, it missed measured formation enthalpies by 0.03 eV per atom and volumes by 2% on average. Its competing phases and elements may have used any of our builds. Put on one zero, their energies agreed within 0.13 meV per atom in nine of ten, but about one magnetic run in fifty ended in another state."}, "notes": ["A learned potential took the relaxation's first steps, and DFT finished it. No distortion of lower symmetry was looked for, except any that an order of spins or orbitals brings, so the crystal may be unstable against one.", "The hull is built from a list of measured and predicted phases of these elements, in the same method. Most of those were relaxed by a learned potential and then loosely by DFT, which in a few left the potential's cell as it was.", "The energies of the metals with a U, and of O₂, F₂ and Cl₂, each have a shift that is fitted to measured formation enthalpies.", "The formation energy is relative to bcc Li, bcc Ba, V's fitted energy and Cl₂'s fitted energy.", "Our list of phases has no other structure of this formula, so none was compared.", "In our tests on five chlorides and bromides, the gap in r²SCAN with a U was up to 1.5 eV too narrow.", "r²SCAN+U+rVV10 can choose the wrong magnetic order, or give one to a crystal that really has none."], "caution": "Some of these results are doubtful; see the notes after them.", "structure": {"cell": {"a": 6.465, "c": 6.533}, "sites": [["Li", "1a", 0, 0, 0], ["Ba", "1d", "1/3", "2/3", 0.5], ["V", "1e", "2/3", "1/3", 0], ["Cl", "6l", 0.3499, 0.0448, 0.7898]], "relaxed_in": "r²SCAN+U+rVV10 (U = 1 eV on V)", "before_relaxation": {"source": "a calculated one from the Alexandria database", "space_group": "P312", "cell": {"a": 6.553, "c": 6.611}, "sites": [["Li", "1a", 0, 0, 0], ["Ba", "1d", "1/3", "2/3", 0.5], ["V", "1e", "2/3", "1/3", 0], ["Cl", "6l", 0.3539, 0.0493, 0.7906]]}}, "values": {"formation_energy_eV_per_atom": -2.058, "energy_above_hull_meV_per_atom": 53, "band_gap_eV": 1.43, "gap_is_direct": false, "least_direct_gap_eV": 1.52, "density_g_per_cm3": 2.86, "volume_Å3_per_atom": 26.27, "magnetic_order": "ferromagnetic", "kind_of_order_is_decided_in_this_method": false, "net_moment_μB_per_formula_unit": 2.0, "dimensions_of_bonding": 3, "is_polar": false, "nearest_neighbours_Å": {"V–Cl": 2.4, "Li–Cl": 2.54, "Ba–Cl": 3.05}, "neighbours": {"Li": "6 Cl at 2.54 Å [LiCl₆ octahedron, angles 79 to 95°]", "Ba": "6 Cl at 3.05 Å [BaCl₆ octahedron, angles 86 to 97°]", "V": "6 Cl at 2.40 Å [VCl₆ octahedron, angles 84 to 95°]", "Cl": "1 V at 2.40 Å, 1 Li at 2.54 Å and 1 Ba at 3.05 Å"}, "shortest_distances_of_other_pairs_Å": {"Li–V": 3.73}, "lowest_mixture_of_other_formulas": [{"formula": "VCl3", "space_group": "P-1", "share_of_atoms": 0.356, "formation_energy_eV_per_atom": -1.498, "structure_is_from": "the Materials Project"}, {"formula": "BaCl2", "space_group": "Pnma", "share_of_atoms": 0.333, "formation_energy_eV_per_atom": -2.955, "structure_is_from": "the Materials Project"}, {"formula": "Li5VCl8", "space_group": "Cmmm", "share_of_atoms": 0.311, "formation_energy_eV_per_atom": -1.908, "structure_is_by_analogy": true}], "energy_above_that_mixture_meV_per_atom": 53}, "notes_on_the_results": {"notes": ["Another state ties with parallel spins, which are shown by convention.", "The lowest orders that were compared lie within 1 meV per magnetic atom of each other, so in this method the crystal would order only below about 10 K, if at all, unless other pairs of spins couple more strongly.", "Through its 6 Cl, Li shares edges with 3 V, and corners with 6 Ba. Through its 6 Cl, Ba shares corners with 6 Li and 6 V. Through its 6 Cl, V shares edges with 3 Li, and corners with 6 Ba.", "The magnetic order is undecided, since the lowest states are too close to rank with confidence.", "The gap depends on the order: in r²SCAN+U+rVV10 and on the same k-points, another state, with opposed spins and no net moment, has a gap that is 0.11 eV wider.", "Occupations of the d shells' natural orbitals, out of 1 for each spin, with U = 1 eV on V: V, majority 0.99 × 2, 0.28 × 2, 0.13 and minority 0.23 × 2, 0.09, 0.07 × 2.", "The electrons with a U may settle in several states, and this is the lowest that a search found in this cell.", "The band gap is indirect, from M to Γ. Both edges of the gap belong to the majority spin. The least direct gap within one spin lies at M."]}, "run_times": {"relaxation_and_ground_state": ["The learned potential PET-OMat, first guess at the structure, which DFT may not use (9 atoms): 9 s on 4 vCPUs (AMD EPYC).", "r²SCAN+U+rVV10 single point, 7 runs (spin-polarised): from 12 s (9 atoms, 3×3×3 k-mesh, light settings) to 56 s (9 atoms, 192 k-points) on 4 vCPUs (Intel Xeon), summing to 2.8 min.", "r²SCAN+U+rVV10 single point, 3 runs (18 atoms, spin-polarised): from 11 s (32 k-points, light settings) to 17 s (96 k-points) on 16 vCPUs (Intel Xeon), summing to 42 s.", "r²SCAN+U+rVV10 search for the lowest filling of the orbitals, 2 runs (9 atoms, 12 k-points, spin-polarised, light settings): 21 to 50 s each on 4 vCPUs (Intel Xeon).", "r²SCAN+U+rVV10 relaxation (9 atoms, 4×4×4 k-mesh, spin-polarised, 4 steps): 17 s on 16 vCPUs (Intel Xeon).", "r²SCAN+U+rVV10 single point (9 atoms, 4×4×4 k-mesh, light settings): 28 s on 4 vCPUs (Intel Xeon).", "r²SCAN+U+rVV10 single point with band energies, 3 runs (9 atoms, 192 k-points, spin-polarised): from 12 s (bands at 22 k-points) to 17 s (bands at 63 k-points) on 16 vCPUs (Intel Xeon), summing to 42 s.", "Together these used 45 vCPU-minutes."]}}